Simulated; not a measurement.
{"formula": "Sr5Ge3", "space_group": "I4/mcm", "property": "surface energy and work function", "of": {"face": "(0 0 1)", "terminations": ["Ge, with 2 Sr at 1.75 Å beneath it as cut", "2 Sr, with SrGe2 at 2.20 Å beneath it as cut"]}, "method": {"name": "r²SCAN on a slab", "program": "dft", "known_error": "In our r²SCAN tests, work functions were 0.2 eV too low on average and up to 0.7 (37 faces of 16 crystals), and five elements' mean surface energies within 21% of measurement; compounds' are untested."}, "notes": ["The surface stress is rough: in our test on one face of a metal, it went from 0.8 to 1.9 N/m with the mesh and the thickness.", "The cut breaks 15.0 Sr–Ge (3.47 to 3.95 Å) and 6.0 Sr–Sr (3.86 Å) bonds per nm², for the two new faces together.", "The slab's two sides differ, so its energy and stress are their means, and any pair of numbers is in the order of the terminations.", "The slab is bare and stoichiometric. A learned potential (PET-OMat) chose its cut and starting positions, from which r²SCAN relaxed it, with its middle held. A reconstruction may have been missed, and no other thickness was tried."], "structure": {"cell": {"a": 8.159, "c": 15.805}, "sites": [["Sr", "4c", 0, 0, 0], ["Sr", "16l", 0.1797, 0.6797, 0.1393], ["Ge", "4a", 0, 0, 0.25], ["Ge", "8h", 0.387, 0.887, 0]], "relaxed_in": "r²SCAN", "starting_structure": "a measured one from the Crystallography Open Database", "slab": {"atoms": 32, "thickness_A": 15.8, "surface_cell": {"a": 8.16, "b": 8.16, "gamma": 90.0}}}, "values": {"mean_surface_energy_J_per_m2": 0.82, "work_function_eV": [4.09, 2.87], "mean_tensile_surface_stress_averaged_over_directions_N_per_m": -0.6, "outer_atoms_move_out_from_slab_middle_A": [{"Ge": -0.82}, {"Sr": 0.02}]}, "ground_state": {"method": "r²SCAN", "program": "dft", "energy_above_hull_meV_per_atom": 7, "magnetic_order": "none"}, "notes_on_the_results": {"notes": ["Another cut of this face gives 0.74 J/m²."]}, "run_times": {"this_property": ["The learned potential PET-OMat, first guess at the structure, which DFT may not use (16 atoms): 10 s on 4 vCPUs (AMD EPYC).", "The learned potential PET-OMat, screening and relaxations of candidate slabs, 3 runs (at most 112 atoms): from 50 s (1 face) to 3.7 min (14 faces) on 16 vCPUs, summing to 6.4 min.", "r²SCAN relaxation in a fixed cell, 6 runs (cell with vacuum): from 37 s (32 atoms, 25 k-points, 5 steps) to 3.2 min (64 atoms, 12 k-points, 8 steps) on 16 vCPUs (AMD EPYC), summing to 11 min.", "r²SCAN single point, 10 runs: from 36 s (16 atoms, 441 k-points) to 2.6 min (32 atoms, 42 k-points, cell with vacuum) on 16 vCPUs (AMD EPYC), summing to 14 min.", "Together these used 8.6 vCPU-hours.", "These runs were for 6 cuts of its faces together."]}}